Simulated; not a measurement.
{"formula": "Tl2PaTe3", "space_group": "C2/m", "property": "magnetic ordering temperature, exchange couplings and magnons", "method": {"name": "r²SCAN linear response, with a classical Monte Carlo", "program": "The DFT code and UppASD 6.0.2", "known_error": "Our tests had too few crystals with such spins to give its error."}, "notes": ["The spins are turned slightly, with all the electrons free to relax, and the energy is mapped on E = −Σ J e·e over pairs of unit vectors, so a positive J favours parallel spins.", "The response is on a k-mesh of 64 points, with 132 empty bands and a smearing of 0.05 eV.", "The Curie–Weiss temperature is much rougher than an ordering temperature, and can have the wrong sign where couplings compete.", "With the same couplings, quantum spins S would have mean-field and Curie–Weiss temperatures (S + 1)/S times as large as these classical ones.", "The remaining notes are on the crystal's structure and ground state.", "Few compounds of Pa have been made, so a missing competing phase is likelier than usual.", "A partly filled 5f shell has several states in r²SCAN, and a calculation can end in one that is up to 0.1 eV per atom above the lowest, with another gap and another ranking of the magnetic orders.", "The ground state leaves out spin–orbit coupling, which may narrow or close its gap.", "With moments on an open 5f shell, the gap in r²SCAN+rVV10 was typically one to two thirds of HSE06's in our tests, both without spin–orbit coupling, which may narrow them.", "r²SCAN+rVV10 can choose the wrong magnetic order, or give one to a crystal that really has none."], "caution": "Some of these results are doubtful; see the notes after them.", "structure": {"cell": {"a": 8.003, "b": 13.65, "c": 8.353, "beta": 107.88}, "sites": [["Tl", "2a", 0, 0, 0], ["Tl", "2d", 0, 0.5, 0.5], ["Tl", "4g", 0, 0.3458, 0], ["Pa", "4h", 0, 0.1691, 0.5], ["Te", "4i", 0.21, 0, 0.7134], ["Te", "8j", 0.2414, 0.1812, 0.2712]], "relaxed_in": "r²SCAN+rVV10", "starting_structure": "a calculated one from the Alexandria database"}, "values": {"neel_temperature_K": null}, "ground_state": {"method": "r²SCAN+rVV10", "program": "dft", "energy_above_hull_meV_per_atom": 0, "magnetic_order": "antiferromagnetic"}, "notes_on_the_results": {"notes": ["Because of the f moments of Pa, none of the figures below is given as a value.", "In this calculation it is an insulator. Its spins are Pa 1.03 μB, with what they induce around them. Spin–orbit coupling is left out, and the functional describes the f moments of Pa badly, so what follows may be far from the truth.", "The chief couplings in meV, each with the first atom's number of such neighbours and how their spins lie: Pa–Pa −2.39 (2 at 4.57 Å, opposed), −2.83 (1 at 4.62 Å, opposed), +0.02 (4 at 7.91 Å, parallel), −0.09 (2 at 10.68 Å, opposed).", "All of one atom's couplings add up to: Pa +7.72 meV. In such a sum each counts as positive where it favours this order. The model fades them out between 7 and 14 Å, and each sum is of the faded ones, though the chief couplings are given whole. In the model, parallel spins lie 7.8 meV per spin above this order, with the structure held.", "In the model this order is stable against every small turn, so no spiral, canting or other order lies lower.", "In a classical Monte Carlo (UppASD) it orders at 11 K, against 30 K in mean field. In one direction its order has next to no stiffness, since its layers or chains are hardly coupled or since couplings cancel, and a lone layer or chain of such spins never quite orders. So the Monte Carlo's figure is only an estimate: the temperature at which the order spreads across the finite sample that was simulated, or across one of its layers. Whether and where the real crystal orders would depend on its anisotropy and on quantum fluctuations, which are left out. The Curie–Weiss temperature is −30 K for these classical spins.", "Magnons, by UppASD's linear spin-wave theory without anisotropy: their band is 15 meV wide, and long waves travel at 7.6 km/s in the fastest direction and 0.45 in the slowest.", "In our tests this response put near neighbours' couplings up to about 4 meV too far in favour of the order that it started from. With couplings as weak as these, that can decide whether the order is stable, and raise its temperature and its magnons' energies and speeds.", "The remaining notes are on the crystal's structure and ground state.", "The ground state's moments on protactinium are the spins alone, without the orbital moments that spin–orbit coupling brings. The real moments on protactinium, and their order, may be quite different, or they may vanish."]}, "run_times": {"this_property": ["r²SCAN single point (12 atoms, 32 k-points, spin-polarised, light settings): 59 s on 4 vCPUs (Intel Xeon).", "r²SCAN single point with exchange couplings (12 atoms, 64 k-points, spin-polarised): 6.0 min on 32 vCPUs (Intel Xeon).", "UppASD, classical Heisenberg Monte Carlo temperature scan with the model's ground state and spin waves (2 spins and 52 couplings per cell, supercells of some thousands of spins): 30 s on 16 vCPUs (AMD EPYC).", "Together these used 3.4 vCPU-hours."]}}